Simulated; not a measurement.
{"formula": "Y3Mg3Pt2Al", "space_group": "P-62m", "property": "plasma frequency and Fermi velocity", "method": {"name": "r²SCAN", "program": "The DFT code and BoltzTraP2 26.3.1", "known_error": "In our tests on 28 metals, its plasma frequencies missed the measured ones by 13% in the median and were mostly too high, most of all in the magnets Fe and FeSn, at 1.7 and 2.6 times the measured."}, "notes": ["BoltzTraP2 interpolated the bands from 240 irreducible k-points. The sums over the Fermi surface are at 300 K, without spin–orbit coupling. The plasma frequency is Drude's, unscreened. All electrons are taken to have one mean free path λ, which isn't calculated. Correlations that make electrons heavier are left out."], "structure": {"cell": {"a": 7.468, "c": 4.095}, "sites": [["Y", "3f", 0.421, 0, 0], ["Mg", "3g", 0.7475, 0, 0.5], ["Pt", "2d", "1/3", "2/3", 0.5], ["Al", "1a", 0, 0, 0]], "relaxed_in": "r²SCAN", "starting_structure": "a calculated one from the Open Quantum Materials Database"}, "values": {"plasma_frequency_eV": 3.8, "rms_fermi_velocity_1e5_m_per_s": 4.1, "resistivity_times_mean_free_path_1e-16_ohm_m2": 15.7, "lowest_plasma_frequency_eV": 2.57, "highest_plasma_frequency_eV": 5.49, "resistivity_times_mean_free_path_along_best_axis_1e-16_ohm_m2": 8.06, "resistivity_times_mean_free_path_along_worst_axis_1e-16_ohm_m2": 29.9}, "ground_state": {"method": "r²SCAN", "program": "dft", "energy_above_hull_meV_per_atom": 68, "magnetic_order": "none"}, "notes_on_the_results": {"notes": ["The plasma frequency is 2.57 eV in the ab plane and 5.49 along c, with a root mean square of 3.80. On their own k-mesh, these sums have 0.72 states per eV and atom at the Fermi level.", "The resistivity times λ is 29.9 × 10⁻¹⁶ Ω m² in the ab plane and 8.06 along c, with a harmonic mean of 15.7."]}, "run_times": {"this_property": ["r²SCAN single point with band energies (9 atoms, 270 k-points, bands at 48 k-points): 20 s on 4 vCPUs (AMD EPYC).", "r²SCAN single point with band energies, 4 runs (9 atoms, 270 k-points): from 11 s (bands at 108 k-points) to 21 s (bands at 320 k-points) on 16 vCPUs (AMD EPYC), summing to 63 s.", "BoltzTraP2, band interpolation and Boltzmann transport, 3 runs (9 atoms, 6 bands): from 6 s (48 irreducible k-points) to 8 s (240 irreducible k-points) on 4 vCPUs (AMD EPYC), summing to 21 s.", "Together these used 20 vCPU-minutes."]}}